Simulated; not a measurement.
{"formula": "Co2Sc2O7", "space_group": "I4_1/a", "property": "band gap and magnetic moments under pressure", "method": {"name": "r²SCAN+U (U = 2.3 eV on Co), from cells of slightly less and more volume with the shape and atoms relaxed, at 0 K", "program": "dft", "known_error": "In our tests of r²SCAN on nine mostly stiff crystals without moments, the gap's dE/d ln V was on average 1.0 eV from the measured one and its dE/dP 7 meV per GPa, though a soft crystal's error per GPa can be many times that, and those tests say nothing of a magnet's slopes."}, "notes": ["The remaining notes are on the crystal's structure and ground state.", "In our tests on oxides, the gap in r²SCAN with a U missed measured ones by 0.5 eV on average, and was about as often too wide as too narrow.", "r²SCAN+U can choose the wrong magnetic order, or give one to a crystal that really has none.", "With a U, an order of the d orbitals can distort a crystal far more than it really does."], "caution": "Some of these results are doubtful; see the notes after them.", "values": {"gap_slope_with_pressure_meV_per_GPa": null, "gap_slope_with_log_volume_eV": null, "least_direct_gap_slope_with_log_volume_eV": null, "log_moment_slope_with_log_volume": 1.43, "hydrostatic_bulk_modulus_GPa": 229}, "structure": {"origin_choice": 2, "cell": {"a": 6.701, "c": 9.494}, "sites": [["Co", "8c", 0, 0, 0], ["Sc", "8d", 0, 0, 0.5], ["O", "4b", 0, 0.25, 0.625], ["O", "8e", 0, 0.25, 0.3335], ["O", "16f", 0.2087, 0.0404, 0.1281]], "relaxed_in": "r²SCAN+U (U = 2.3 eV on Co)", "starting_structure": "a guess, made by putting other elements into another crystal's structure, and relaxing or resizing it with learned potentials"}, "ground_state": {"method": "r²SCAN+U", "program": "dft", "energy_above_hull_meV_per_atom": 67, "band_gap_eV": 1.3, "magnetic_order": "antiferromagnetic"}, "notes_on_the_results": {"notes": ["With 2% less and more volume (steps of 0.02 in ln V), and the shape and atoms relaxed, in the same magnetic order, the pressure changes by +4.79 and −4.37 GPa, which is a bulk modulus of 229 GPa. Each 1% of volume changes a by 0.33% and c by 0.34%.", "The r²SCAN+U gap changes by +65 meV when squeezed and by −76 meV when stretched. Those make no single slope. The squeezed side alone gives a dE/d ln V of −3.25 eV and the stretched side −3.78, and neither counts as a result.", "The least direct gap changes by +60 meV when squeezed and by −71 meV when stretched. Those make no single slope. The squeezed side alone gives a dE/d ln V of −3.00 eV and the stretched side −3.55, and neither counts as a result.", "The integral of the spin density's size, which is 0.24 μB per atom, changes by −2.66% when squeezed and by +3.05% when stretched, so d ln m/d ln V is 1.43.", "The remaining notes are on the crystal's structure and ground state.", "The crystal's structure is within 0.1 Å of space group Fd-3m.", "The crystal's relaxation began in space group Fd-3m with 22 atoms in the primitive cell, and didn't keep that symmetry."]}, "run_times": {"this_property": ["r²SCAN+U relaxation in a fixed cell, 7 runs (22 atoms, 192 k-points, spin-polarised): from 72 s (4 steps) to 2.0 min (5 steps) on 16 vCPUs (AMD EPYC), summing to 9.8 min.", "r²SCAN+U single point with band energies, 3 runs (22 atoms, 192 k-points, bands at 81 k-points, spin-polarised): 32 to 41 s each on 16 vCPUs (AMD EPYC), summing to 1.9 min.", "Together these used 3.1 vCPU-hours."]}}